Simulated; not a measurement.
{"formula": "CaAl2O4", "space_group": "P2_1/c", "property": "core-level shift in X-ray photoemission", "of": {"line": "Al 2p", "reference": "aluminium, in space group 225"}, "method": {"name": "r²SCAN without spin–orbit coupling, with a core electron taken out of one atom in a supercell of 112 atoms, and the valence electrons relaxed (ΔSCF). Our own script subtracts the reference crystal's result", "program": "VASP 6.6.1, with our DFT code and pydefect 0.10.1 for a charged supercell's images", "known_error": "In our tests on 16 lines of oxides with a gap, 11 shifts were 0.4 to 1.5 eV above the measured ones, by 1.1 on average, and the others, which were Ti's and those of the narrow-gap Bi₂O₂Se, were up to 0.8 below them."}, "notes": ["The hole leaves the supercell charged. The screening part includes a correction of +0.66 eV for its periodic images, with the electrons' permittivity of 2.8 to 2.9 that our DFT code gives in r²SCAN.", "Where Al is bonded to oxygen or fluorine, as here, its line is less sure than usual. In our tests on oxides, a second code's shifts differed from VASP's by 0.3 to 0.5 eV.", "Counted from the valence band's top, as the known error's measurements of such crystals are too, a shift tells as much of that top as of the atom's charge. Counted from the Fermi level, as most spectra are, the line would lie higher by up to that top's real distance from the conduction band. The top is r²SCAN's, whose error differs between kinds of state, so a small shift between two crystals with unlike tops may be the functional's.", "The sites of Al are numbered as the structure lists them, and a value without a site is the mean over its atoms.", "A positive shift is a higher binding energy than the reference's. The initial-state part is from the level's depth in the ground state, and the screening part is positive where the hole is screened less well than in the reference. Satellites, vibrations and surfaces are left out.", "The level's depth is from the crystal's own cell, and the screening part from two runs of the supercell with the same settings, with the hole and without. There the hole's atom is a species of its own, and the others may have softer PAW files.", "The reference was calculated at its measured structure.", "The remaining notes are on the crystal's structure and ground state.", "The measured crystal that matches it was made under high pressure, and may be only metastable at normal pressure.", "A real form can lie above another if it is made at high pressure or temperature. DFT can also misrank two forms, as r²SCAN puts rutile above anatase, and hcp Co above bcc.", "The gap in r²SCAN is typically 20 to 30% too narrow, by our tests."], "caution": "The crystal's structure or ground state is in some doubt; see the notes after the results.", "structure": {"cell": {"a": 7.937, "b": 8.604, "c": 10.274, "beta": 94.99}, "sites": [["Ca", "4e", 0.0008, 0.2141, 0.128], ["Ca", "4e", 0.4653, 0.2413, 0.1461], ["Al", "4e", 0.1787, 0.5559, 0.1388], ["Al", "4e", 0.2255, 0.0591, 0.3682], ["Al", "4e", 0.2934, 0.6081, 0.6162], ["Al", "4e", 0.304, 0.0976, 0.8901], ["O", "4e", 0.0212, 0.5156, 0.8301], ["O", "4e", 0.151, 0.7424, 0.0726], ["O", "4e", 0.2147, 0.0654, 0.0393], ["O", "4e", 0.23, 0.2442, 0.2921], ["O", "4e", 0.2712, 0.0777, 0.5376], ["O", "4e", 0.2844, 0.5752, 0.2974], ["O", "4e", 0.3495, 0.5665, 0.7824], ["O", "4e", 0.4886, 0.6578, 0.5612]], "relaxed_in": "r²SCAN", "starting_structure": "a measured one from the Crystallography Open Database"}, "values": {"binding_energy_from_the_valence_band_top_eV": 71.06, "binding_energy_shift_eV": -1.64, "initial_state_part_eV": -4.3, "screening_part_eV": 2.66, "binding_energy_from_the_valence_band_top_by_site_eV": {"Al1": 71.02, "Al2": 71.03, "Al3": 71.03, "Al4": 71.15}, "binding_energy_shift_by_site_eV": {"Al1": -1.69, "Al2": -1.67, "Al3": -1.67, "Al4": -1.55}, "initial_state_part_by_site_eV": {"Al1": -4.35, "Al2": -4.34, "Al3": -4.32, "Al4": -4.19}, "screening_part_by_site_eV": {"Al1": 2.67, "Al2": 2.67, "Al3": 2.66, "Al4": 2.64}, "counted_from": "the valence band's top", "reference_counted_from": "the Fermi level"}, "ground_state": {"method": "r²SCAN", "program": "our DFT code", "energy_above_hull_meV_per_atom": 10, "magnetic_order": "none"}, "notes_on_the_results": {"notes": ["The remaining notes are on the crystal's structure and ground state.", "The crystal lies 10 meV per atom above another structure of this formula, one from the Materials Project in space group P2_1/m."]}, "run_times": {"this_property": ["Our DFT code, r²SCAN DFPT permittivity and Born charges with their ground state (56 atoms, 18 k-points, 18-point k-mesh for the density and further k-points of its own for the field's response): 51 s on 16 vCPUs (AMD EPYC).", "pydefect, image-charge correction: 2 s on 4 vCPUs (AMD EPYC).", "Its runs, timed or not, include those on its reference."]}}